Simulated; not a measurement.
{"step": "CH3C(CH)CC(CH)CH3* + O* → CH3C(C)CC(CH)CH3* + OH*", "face": "Ru(10-11)", "about": "Part of a network of reactions for the thermal atomic layer deposition of Ru on itself. The slab was cut from the crystal at rev-vdW-DF2's lattice (a = 2.711, c = 4.276 Å), and is 6.5 Å thick, with its lowest 50% of atoms held. In rev-vdW-DF2 its surface energy is 10% above that of the lowest face that was tried, (0001). In rev-vdW-DF2's tests of this slab with Cl, CO and an adatom, a finer k-mesh than the energies' moved an energy of adsorption by up to 0.02 eV (1.0%), a wider cell (where the site was the same) by 0.008 eV (0.4%), and more held layers by 0.09 eV (4.8%), where the percentages are of those energies' mean size.", "method": "Plane-wave PAW DFT in our DFT code. rev-vdW-DF2 made the structures and vibrations, from starts that learned potentials proposed, and r²SCAN+rVV10, optB88-vdW and RPBE are single points on those structures. optB88-vdW is close kin to rev-vdW-DF2, so their agreement shows little, and RPBE has no dispersion, so it binds large fragments too weakly. A star marks what is adsorbed. Each fragment is alone in its cell on a clean face, where a film that grows is crowded and rough. Energies are electronic, with no zero-point energy unless they say so. The slab is Ru56, with its lowest 28 atoms held, in a cell of 0.93 nm² by 25 Å, with a dipole correction. Its k-mesh is 2×2 shifted for structures and 3×3 for energies, which are extrapolated from a Gaussian smearing of 0.2 eV. Each energy had a search for lower electronic states. rev-vdW-DF2's also tested for a magnet, and the other methods have spin only where it found one. Wavenumbers are with the slab held still, so by the reduced mass the stretch of a bond to one of its atoms is too low, by up to about half where that atom is much the lighter. Reactants and products are each at their lowest found, and apart, from runs that aren't among those timed here. Atoms count as bonded within 1.22 times the sum of their covalent radii plus 0.1 Å, and hollows of different stacking aren't told apart.", "search": "The learned potential PET-MAD began 18 scans and 40 guesses with the bonds half made, and refined the lowest, which it also tried at 24 other places. Another learned potential climbed from 32 copies of the lowest tops. DFT tried 2 of the lowest paths, and a lower one may exist. Moves between sites and conformers are taken to be faster than the step. One calculator jumped between all these structures, which is the likely cause of any warning on its trajectory's energy.", "known_errors": ["Against 15 barriers of small molecules on Ru, Rh, Ir and NiAl, derived from measurements (three are those of functionals that match molecular beams, one of them RPBE), the mean absolute error was 0.41 eV (46% of the mean size) in rev-vdW-DF2, 0.50 (55%) in r²SCAN+rVV10, 0.35 (39%) in optB88-vdW and 0.16 (18%) in RPBE. On average rev-vdW-DF2 put the 7 from the gas 0.56 eV (77%) too low, the 5 splittings on the surface 0.29 eV (31%) too low and the 3 recombinations 0.28 eV (22%) too high. In rev-vdW-DF2, 29 differences between them of over 0.2 eV (0.87 on average) were 58% off, and 86% had the right sign. So rev-vdW-DF2 missed our pass mark (0.2 eV and 25%, with differences under 50% off and 85% right in sign). RPBE met it. Trends between faces are barely tested. No measured case had a halogen, a precursor or a large ligand, or was on Mo or a silicide.", "A random 162 steps were searched again on PET-MAD alone, about three times as hard and from another seed. In rev-vdW-DF2 its top was over 0.1 eV lower (about 14% of a typical barrier) in 24, and that much higher in 11. Only 10 of the lower ones were converged saddles that lead to the products, and those were at most 0.5 eV lower.", "As a test of the program alone, VASP made r²SCAN+rVV10 single points on the same structures for 1099 steps of smaller fragments without spin. Its barriers differed from our DFT code's by a mean 0.004 eV (0.6% of their mean size), and by at most 0.03."], "outcome": "The top is a saddle that was converged on DFT's forces, with a negative curvature along its mode. DFT relaxations from its two sides gave the structures before and after it. Those could stop at 0.05 eV/Å, so either may be a shelf and no true minimum.", "top_above_the_reactants_eV": {"rev-vdW-DF2": 1.32, "r²SCAN+rVV10": 1.42, "optB88-vdW": 1.31, "RPBE": 1.4, "range": "0.11 eV, 8% of their mean size (0.11 eV without RPBE)"}, "reaction_energy_eV": {"rev-vdW-DF2": 0.29, "r²SCAN+rVV10": 0.26, "optB88-vdW": 0.31, "RPBE": 0.36, "range": "0.10 eV, 33% of their mean size (0.05 eV without RPBE)", "signs": "agree"}, "rates": {"about": "By transition-state theory, at kT/h over the highest in free energy of the top and the two sides, with no tunnelling, diffusion or count of equivalent paths. Where two fragments meet, a constant is per site, and is to be multiplied by both coverages. The adsorbate's atoms vibrate harmonically on a rigid slab, with imaginary modes and those under 50 cm⁻¹ raised to that, which understates the entropy of what is loosely bound.", "°C": [200, 300, 400], "forward": {"rev-vdW-DF2_zero_point_change_to_the_top_eV": -0.15, "rev-vdW-DF2_prefactor_over_the_top_at_300_°C_per_s": "1.5e+13", "log10_rate_constant_per_s": {"rev-vdW-DF2": [0.7, 2.9, 4.5], "r²SCAN+rVV10": [-0.4, 2.0, 3.7], "optB88-vdW": [0.7, 3.0, 4.6], "RPBE": [-0.2, 2.2, 3.9], "range": [1.1, 1.0, 0.9], "range_without_RPBE": [1.1, 1.0, 0.9]}}, "backward": {"rev-vdW-DF2_zero_point_change_to_the_top_eV": -0.14, "rev-vdW-DF2_prefactor_over_the_top_at_300_°C_per_s": "4.3e+12", "log10_rate_constant_per_s": {"rev-vdW-DF2": [3.2, 4.9, 6.0], "r²SCAN+rVV10": [1.8, 3.7, 5.0], "optB88-vdW": [3.5, 5.1, 6.2], "RPBE": [3.1, 4.7, 5.9], "range": [1.7, 1.4, 1.2], "range_without_RPBE": [1.7, 1.4, 1.2]}}}, "in_rev-vdW-DF2": {"apart": {"CH3C(CH)CC(CH)CH3*": "C to 3 Ru (×3); C to 1 Ru (×2)", "O*": "O to 3 Ru", "CH3C(C)CC(CH)CH3*": "C to 4 Ru; C to 1 Ru (×2); C to 2 Ru (×2)", "OH*": "O to 3 Ru"}, "along_the_path": {"before": {"eV_against_the_top_on_the_structures_mesh": -0.58, "parting_C1–H2_Å": 1.11, "forming_H2–O16_Å": 2.22, "bonded": "C to 3 Ru (×2); C to 1 Ru (×2); C to 2 Ru; O to 2 Ru"}, "top": {"eV_against_the_top_on_the_structures_mesh": 0.0, "parting_C1–H2_Å": 1.33, "forming_H2–O16_Å": 1.34, "bonded": "C to 3 Ru; C to 1 Ru; C to 2 Ru (×2); O to 2 Ru"}, "after": {"eV_against_the_top_on_the_structures_mesh": -0.56, "parting_C1–H2_Å": 2.03, "forming_H2–O16_Å": 0.99, "bonded": "C to 3 Ru; C to 1 Ru; C to 2 Ru (×2); O to 2 Ru"}}, "at_the_top": {"bonds_to_the_slab_Å": {"C1–Ru(s)": [2.01, 2.16, 2.24], "C3–Ru(s)": [2.24], "C8–Ru(s)": [2.02, 2.16], "C10–Ru(s)": [2.07, 2.16], "O16–Ru(s)": [1.97, 2.01]}, "own_bonds_Å": {"C1–H2": 1.33, "C1–C3": 1.45, "C3–C4": 1.5, "C3–C8": 1.43, "C8–C9": 1.45, "C9–C10": 1.44, "C9–C12": 1.51}, "bader_charge_e": -1.58, "bader_charges_e": {"C1": -0.56, "C3": -0.02, "C4": 0.03, "C8": -0.3, "C9": -0.05, "C10": -0.35, "C12": 0.03, "O16": -0.9}, "work_function_eV": {"clean": 5.2, "with_it": 4.34}, "d_band_centre_of_the_bonded_atoms_when_clean_eV": -1.38, "largest_move_of_a_slab_atom_Å": 0.16, "wavenumbers_cm-1": "1448i 91 108 125 137 164 190 237 271 296 320 335 352 384 422 487 508 537 565 602 637 717 791 895 953 974 984 1000 1005 1079 1183 1232 1238 1264 1344 1347 1390 1419 1424 1429 1432 2880 2919 2930 2993 2994 3023 3030", "structure_Å": "C1 0.00 0.00 1.23; H2 -1.25 -0.35 1.53; C3 1.12 0.26 2.11; C4 1.37 -0.49 3.38; H5 0.94 -1.50 3.32; H6 2.45 -0.57 3.60; H7 0.89 0.03 4.23; C8 2.02 1.23 1.57; C9 3.32 1.71 1.95; C10 4.46 1.05 1.39; H11 5.33 1.01 2.08; C12 3.46 2.59 3.18; H13 4.43 3.10 3.19; H14 2.66 3.34 3.23; H15 3.40 1.95 4.08; O16 -2.59 -0.28 1.44; Ru(s) -0.45 -1.60 -0.27; Ru(s) -0.46 1.15 -0.36; Ru(s) 1.79 -0.28 0.05; Ru(s) 1.75 2.55 0.07; Ru(s) 4.39 -0.19 -0.27; Ru(s) 4.44 2.49 -0.23; Ru(s) -3.03 1.17 0.12; Ru(s) -3.09 -1.64 0.09"}}, "run_times": ["a search for a fragment's poses with the learned potential PET-MAD (71 atoms): 641 s on 16 vCPUs (Intel Xeon).", "a search for a step's saddles with the learned potential PET-MAD (72 atoms): 634 s on 16 vCPUs (AMD EPYC).", "rev-vdW-DF2 search for a saddle and its ends in our DFT code, with the learned potential PET-MAD choosing the steps (72 atoms): 1,096 s on 16 vCPUs (Intel Xeon).", "rev-vdW-DF2 relaxation of a slab in our DFT code (56 atoms): 27 s on 16 vCPUs (AMD EPYC).", "rev-vdW-DF2 single point on a slab in our DFT code, with a search for lower electronic states, 3 runs (56 to 72 atoms): 19 to 386 s each on 16 vCPUs (AMD EPYC).", "r²SCAN+rVV10 single point on a slab in our DFT code, with a search for lower electronic states, 2 runs (56 to 72 atoms): 107 to 143 s each on 16 vCPUs (AMD EPYC).", "optB88-vdW single point on a slab in our DFT code, with a search for lower electronic states, 2 runs (56 to 72 atoms): 47 to 68 s each on 16 vCPUs (AMD EPYC, Intel Xeon).", "RPBE single point on a slab in our DFT code, with a search for lower electronic states, 2 runs (56 to 72 atoms): 29 to 54 s each on 16 vCPUs (AMD EPYC).", "searches for saddles and their ends with a learned potential, and not DFT (72 atoms): 14 s on one shared H100.", "rev-vdW-DF2 force constants of an adsorbate by finite differences in our DFT code, 3 runs (72 atoms): 314 to 515 s each on 16 vCPUs (AMD EPYC)."]}